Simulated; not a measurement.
{"reaction": "Sr(OEt)2 → Sr(OEt) + OEt", "what": "Loss of OEt from diethoxostrontium as a radical, in the gas", "ligands": {"OEt": "ethoxo"}, "about": "Each species is calculated as one uncharged molecule in vacuum, in its lowest form found, whatever its form in a real solid, liquid or vapour. Molecules are chosen to fill series, and some have never been made.", "series": ["Loss of OEt from M(OEt)2 as a radical, in the gas", "Loss of X from SrX2 as a radical, in the gas"], "method": {"program": "The DFT code, in Gaussian basis sets, with all electrons and scalar relativity (X2C).", "structures": "Shapes, conformers and spins were searched with the learned potential OrbMol-v2. The lowest few of each spin were then relaxed in PBE0-D3(BJ), which also gave the harmonic vibrations. That used x2c-TZVPPall on C and H, and the energies' basis on other atoms.", "energies": "Single points on those structures, each with a search for lower electronic states, in x2c-TZVPPall (quadruple zeta from K on) with added diffuse functions, and with no counterpoise correction. Open shells are unrestricted, and so is a singlet where that lowers it. Each species has the spin that is lowest in ωB97M-V, which is the main method. ωB97M(2) is a double hybrid.", "CCSD(T)": "On restricted Hartree–Fock orbitals, in x2c-TZVPPall, plus MP2's change on going to x2c-QZVPPall with added diffuse functions. Hf to Hg instead have cc-pwCVTZ-PP and cc-pwCVQZ-PP, with core potentials. The valence is correlated, with any shells just under it, and the rest is frozen. It isn't extrapolated to a complete basis.", "thermal_terms": "An ideal gas at 1 bar, of rigid rotors with PBE0-D3(BJ)'s unscaled harmonic vibrations. The entropy of modes under about 100 cm⁻¹ is damped by Grimme's formula. Only one conformer counts, so entropies and free energies of floppy molecules are rough. All the methods share these terms, and the spin–orbit shift.", "charges_and_bond_orders": "Intrinsic charges and spin populations come from the DFT code's own form of intrinsic atomic orbitals, and bond orders are Wiberg–Mayer indices in similar orbitals.", "spin_orbit_coupling": "Its shift is that of self-consistent two-component PBE0, in a triple-zeta basis with spin–orbit core potentials on heavy atoms. A light degenerate radical has its first-order lowering instead, and a free F, Cl or Br atom has its hydride's shift plus that lowering (an atom's from the DFT code's built-in PBE atom)."}, "check_against_measurements": "This reaction counts as unchecked, as the check had too few cases like it. On 36 measured main-group bond enthalpies (nearly all to H, halogens or alkyls, and none of them to Ga or In), ωB97M-V is off by a mean of 10 kJ/mol (3.1%), and passes the marks that were set beforehand.", "check_of_the_search": "Of 139 random reactions that were searched again, with 2.5 times the effort and other random starts, 0 of 263 species and 2 of 32 saddles came out over 4 kJ/mol lower. The largest fall in a barrier was 41 kJ/mol (13%). The reaction enthalpies moved by a mean of 0.1 kJ/mol (0.04%). That leaves out 1 whose repeat hadn't ended.", "products_less_reactants": {"enthalpy_at_298_K_kJ_per_mol": {"ωB97M-V": 379.7, "PBE0-D3(BJ)": 353.9, "r²SCAN-D4": 358.2, "ωB97M(2)": 371.0, "CCSD(T)": 384.7}, "agreement": "The 5 values agree on its sign. They span 31 kJ/mol, or 8% of ωB97M-V's.", "its_parts_kJ_per_mol": {"ωB97M-V electronic energy": 390.8, "spin–orbit shift": 0.0, "PBE0-D3(BJ) zero-point energy": -11.0, "heating to 298 K": -0.1}, "PBE0-D3(BJ)_entropy_at_298_K_J_per_mol_K": 158, "ωB97M-V_Gibbs_energy_at_1_bar_kJ_per_mol": {"298 K": 333, "500 K": 298, "700 K": 262}, "D3(BJ)_dispersion's_part_of_PBE0's_value_kJ_per_mol": 2.5}, "the_broken_bond_in_PBE0-D3(BJ)": {"ligand": "OEt", "distances_Å": {"Sr–O": 2.152}, "bond_order": 0.33, "relaxed_force_constant_N_per_m": 199, "ligand's_intrinsic_charge_e": -0.96, "ligand's_Bader_charge_e": -0.82, "electronic_energy_to_part_the_unrelaxed_fragments_kJ_per_mol": 372, "their_relaxation_afterwards_kJ_per_mol": {"the rest": -3, "the ligand": -6}}, "ceilings_on_the_rate": {"method": "A rough ceiling, as no path was searched: the equilibrium constant, times the rate at which the two products would rejoin if every collision of hard spheres 5 Å across did so, and at most kT/h. A barrier to rejoining, a change of spin or the need to line up makes the real rate lower, perhaps by powers of ten. It's the forward rate alone, in the high-pressure limit, so a small molecule at a reactor's pressure can be far slower, and a surface far faster. The rates aren't checked against measurements, and an error of 10 kJ/mol changes one 8-fold at 300 °C. The methods share their entropies, whose error can be tenfold too, and isn't in the spread.", "200 °C": {"log10_of_the_rate_per_s": {"ωB97M-V": -23.6, "PBE0-D3(BJ)": -20.7, "r²SCAN-D4": -21.2, "ωB97M(2)": -22.6, "CCSD(T)": -24.1}, "spread_across_methods_in_powers_of_ten": 3.4, "in_ωB97M-V": {"set_by": "the products' parting", "ΔH_kJ_per_mol": 378, "log10_of_the_prefactor_of_exp(−ΔH/RT)_per_s": 18.2}}, "300 °C": {"log10_of_the_rate_per_s": {"ωB97M-V": -16.2, "PBE0-D3(BJ)": -13.8, "r²SCAN-D4": -14.2, "ωB97M(2)": -15.4, "CCSD(T)": -16.6}, "spread_across_methods_in_powers_of_ten": 2.8, "in_ωB97M-V": {"set_by": "the products' parting", "ΔH_kJ_per_mol": 377, "log10_of_the_prefactor_of_exp(−ΔH/RT)_per_s": 18.2}}, "400 °C": {"log10_of_the_rate_per_s": {"ωB97M-V": -11.0, "PBE0-D3(BJ)": -9.0, "r²SCAN-D4": -9.3, "ωB97M(2)": -10.3, "CCSD(T)": -11.4}, "spread_across_methods_in_powers_of_ten": 2.4, "in_ωB97M-V": {"set_by": "the products' parting", "ΔH_kJ_per_mol": 376, "log10_of_the_prefactor_of_exp(−ΔH/RT)_per_s": 18.2}}}, "species": [{"species": "Sr(OEt)2", "name": "diethoxostrontium", "formula": "C4H10O2Sr", "spin": "singlet", "starts_relaxed": {"by the learned potential": 32, "by DFT, until clearly higher": 3}, "in_PBE0-D3(BJ)": {"bonds_to_the_centre": [{"ligand": "OEt", "count": 2, "distances_Å": {"Sr–O": 2.152}, "bond_order": 0.33, "relaxed_force_constant_N_per_m": 199, "ligand's_intrinsic_charge_e": -0.96}], "angles_degrees": {"O–Sr–O": [139]}, "centre's_charge_e": {"intrinsic": 1.92, "Bader": 1.64}, "dipole_moment_D": 4.34, "highest_filled_level_eV": -6.19, "orbital_gap_eV": 4.85, "zero_point_energy_kJ_per_mol": 361.1, "entropy_at_298_K_J_per_mol_K": 450, "strongest_harmonic_infrared_bands_[cm⁻¹,km/mol]": [[358, 146], [1193, 568], [2929, 343], [2943, 148], [3106, 199]], "atoms_Å": "Sr 0.000 0.000 0.000; C 3.137 -2.515 1.365; C 2.284 -2.676 0.118; O 1.301 -1.714 0.025; H 2.515 -2.583 2.262; H 3.628 -1.539 1.367; H 3.910 -3.288 1.425; H 1.844 -3.688 0.125; H 2.948 -2.647 -0.763; C 1.365 3.663 1.638; C 0.432 3.463 0.455; O 0.139 2.134 0.235; H 2.308 3.137 1.471; H 1.587 4.722 1.798; H 0.912 3.266 2.550; H 0.899 3.917 -0.436; H -0.489 4.044 0.636"}}, {"species": "Sr(OEt)", "name": "ethoxostrontium", "formula": "C2H5OSr", "spin": "doublet", "⟨S²⟩_in_ωB97M-V": 0.75, "starts_relaxed": {"by the learned potential": 24, "by DFT, until clearly higher": 1}, "in_PBE0-D3(BJ)": {"bonds_to_the_centre": [{"ligand": "OEt", "count": 1, "distances_Å": {"Sr–O": 2.093}, "bond_order": 0.35, "relaxed_force_constant_N_per_m": 244, "ligand's_intrinsic_charge_e": -0.98}], "centre's_charge_e": {"intrinsic": 0.98, "Bader": 0.81}, "centre's_intrinsic_spin_population": 0.97, "dipole_moment_D": 1.64, "highest_filled_level_eV": -3.68, "orbital_gap_eV": 2.05, "zero_point_energy_kJ_per_mol": 180.9, "entropy_at_298_K_J_per_mol_K": 329, "strongest_harmonic_infrared_bands_[cm⁻¹,km/mol]": [[1198, 368], [1399, 56], [2955, 133], [2974, 41], [3112, 84]], "atoms_Å": "Sr 0.000 0.000 0.000; C -4.063 1.294 -0.175; C -2.810 2.030 0.266; O -1.678 1.239 0.167; H -4.218 0.405 0.441; H -4.947 1.930 -0.090; H -3.970 0.973 -1.215; H -2.699 2.938 -0.347; H -2.948 2.377 1.302"}}, {"species": "OEt", "name": "ethoxyl radical", "formula": "C2H5O", "smiles": "CC[O]", "spin": "doublet", "⟨S²⟩_in_ωB97M-V": 0.754}], "run_times": ["search over shapes, conformers and spins, with the learned potential OrbMol-v2, 3 runs (8 to 17 atoms): 22 to 70 s each on 4 vCPUs (AMD EPYC).", "PBE0-D3(BJ) relaxations and vibrations, in the DFT code (17 atoms): 274 s on 8 vCPUs (AMD EPYC).", "single points in four functionals, with PBE0's charges and bond orders, in the DFT code (17 atoms): 122 s on 8 vCPUs (AMD EPYC).", "PBE0-D3(BJ) relaxations and vibrations, in the DFT code, 2 runs (8 to 9 atoms): 45 to 263 s each on 4 vCPUs (AMD EPYC, Intel Xeon).", "single points in four functionals, with PBE0's charges and bond orders, in the DFT code, 2 runs (8 to 9 atoms): 31 to 213 s each on 4 vCPUs (AMD EPYC).", "PBE0 single points without and with spin–orbit coupling, in the DFT code, 3 runs (8 to 17 atoms): 14 to 47 s each on 4 vCPUs (AMD EPYC).", "CCSD(T) in a triple-zeta basis, and MP2 in a quadruple-zeta one, in the DFT code (17 atoms): 527 s on 16 vCPUs (AMD EPYC).", "CCSD(T) in a triple-zeta basis, and MP2 in a quadruple-zeta one, in the DFT code, 2 runs (8 to 9 atoms): 27 to 408 s each on 8 vCPUs (AMD EPYC).", "PBE0-D3(BJ) single points of the two unrelaxed fragments, in the DFT code (9 atoms): 16 s on 4 vCPUs (AMD EPYC)."]}